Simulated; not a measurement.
{"formula": "CdGeN2", "space_group": "I-42d", "property": "surface energy and band edges", "of": {"face": "(1 1 0)", "termination": "N, with CdGe at 0.24 Å beneath it as cut"}, "method": {"name": "r²SCAN on a slab, with HSE06 for the band edges that are marked so", "program": "dft", "known_error": "In our tests on ten faces, ionisation energies were on average 0.4 eV off in HSE06 and 0.8 in r²SCAN, and up to 1.1 and 1.7 too low (MgO), and seven faces' affinities 0.3 and 0.4 eV off on average, and up to 0.9 and 1.2; the surface energy is untested."}, "notes": ["The band edges are the crystal's own, and leave out the face's states in the gap.", "The cut breaks 6.7 Cd–N (2.27 Å) and 6.7 Ge–N (1.86 Å) bonds per nm², for the two new faces together.", "The slab is bare and stoichiometric. A learned potential (PET-OMat) chose its cut and starting positions, from which r²SCAN relaxed it, with its middle held. A reconstruction may have been missed.", "The remaining notes are on the crystal's structure and ground state.", "The gap in r²SCAN is typically 20 to 30% too narrow, by our tests."], "values": {"surface_energy_J_per_m2": 1.66, "ionisation_energy_eV": 5.95, "electron_affinity_eV": 4.72, "ionisation_energy_hse06_eV": 6.4, "electron_affinity_hse06_eV": 4.37, "gap_at_face_eV": 1.07, "filled_surface_states_above_valence_top_eV": 0.16, "tensile_surface_stress_averaged_over_directions_N_per_m": 0.4, "outer_atoms_move_out_from_slab_middle_A": {"N": 0.09}}, "structure": {"cell": {"a": 4.92, "c": 8.624}, "sites": [["Cd", "4a", 0, 0, 0], ["Ge", "4b", 0, 0, 0.5], ["N", "8d", 0.3186, 0.25, 0.125]], "relaxed_in": "r²SCAN", "starting_structure": "a calculated one from the Materials Project", "slab": {"atoms": 40, "thickness_A": 17.4, "surface_cell": {"a": 5.54, "b": 5.54, "gamma": 102.2}}}, "ground_state": {"method": "r²SCAN", "program": "dft", "energy_above_hull_meV_per_atom": 10, "magnetic_order": "none"}, "notes_on_the_results": {"notes": ["The remaining notes are on the crystal's structure and ground state.", "The crystal lies 10 meV per atom above another structure of this formula, one from the Materials Project in space group Pna2_1."]}, "run_times": {"this_property": ["The learned potential PET-OMat, first guess at the structure, which DFT may not use (8 atoms): 8 s on 4 vCPUs (Intel Xeon).", "The learned potential PET-OMat, screening and relaxations of candidate slabs, 3 runs (at most 128 atoms): from 81 s (1 face) to 7.6 min (13 faces) on 16 vCPUs (AMD EPYC), summing to 11 min.", "r²SCAN relaxation in a fixed cell, 6 runs (cell with vacuum): from 13 s (24 atoms, 9 k-points, 5 steps) to 3.1 min (48 atoms, 8 k-points, 22 steps) on 16 vCPUs (Intel Xeon), summing to 6.2 min.", "r²SCAN single point, 10 runs: from 9 s (8 atoms, 288 k-points) to 66 s (8 atoms, 1,760 k-points) on 4 vCPUs, summing to 3.7 min.", "r²SCAN single point, 10 runs: from 15 s (24 atoms, 36 k-points, cell with vacuum) to 6.2 min (80 atoms, 70 k-points, cell with vacuum) on 16 vCPUs (Intel Xeon), summing to 16 min.", "r²SCAN single point with band energies, 3 runs (cell with vacuum): from 49 s (40 atoms, 16 k-points, bands at 38 k-points) to 2.0 min (80 atoms, 15 k-points, bands at 18 k-points) on 16 vCPUs (Intel Xeon), summing to 4.8 min.", "r²SCAN single point with band energies, 2 runs (8 atoms, bands at 1 k-point): 7 s (75 k-points) and 9 s (128 k-points) on 4 vCPUs (Intel Xeon).", "HSE06 single point with band energies (8 atoms, 128 k-points, bands at 1 k-point): 14 s on 16 vCPUs (AMD EPYC).", "HSE06 single point, 3 runs (cell with vacuum): from 64 s (24 atoms, 16 k-points) to 4.3 min (48 atoms, 6 k-points) on 16 vCPUs (Intel Xeon), summing to 6.8 min.", "Together these used 12 vCPU-hours.", "These runs were for 5 cuts of its faces together."]}}